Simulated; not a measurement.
{"formula": "Na3LuCl6", "space_group": "R-3", "property": "band gap", "method": {"name": "HSE06, without phonons or spin–orbit coupling, but for the values that name the coupling", "program": "dft"}, "values": {"band_gap_eV": 6.94, "gap_type": "direct", "valence_top_at": "Γ", "conduction_bottom_at": "Γ", "least_direct_gap_eV": 6.94, "band_gap_with_spin_orbit_eV": 6.88}, "structure": {"cell": {"a": 6.921, "c": 18.276}, "sites": [["Na", "3a", 0, 0, 0], ["Na", "6c", 0, 0, 0.3019], ["Lu", "3b", 0, 0, 0.5], ["Cl", "18f", 0.0236, 0.3098, 0.5846]], "relaxed_in": "r²SCAN+rVV10", "starting_structure": "a calculated one from the Open Quantum Materials Database"}, "ground_state": {"method": "r²SCAN+rVV10", "program": "dft", "energy_above_hull_meV_per_atom": 12, "band_gap_eV": 6.2, "magnetic_order": "none"}, "notes_on_the_results": {"notes": ["The gap with spin–orbit coupling is HSE06's, less the 0.06 eV that the coupling takes from the gap in r²SCAN on this structure.", "The remaining notes are on the crystal's structure and ground state.", "The crystal lies 12 meV per atom above another structure of this formula, one built by analogy with a form of Na₃GdBr₆, in space group R3."], "on_the_method": {"known_error": "In our tests on 19 halides to which it gave over 6 eV, HSE06 was 2 eV narrower than the measured gap on average."}}, "run_times": {"this_property": ["HSE06 single point with band energies (10 atoms, 25 k-points, bands at 4 k-points): 9 s on 16 vCPUs (AMD EPYC).", "r²SCAN single point, 2 runs (10 atoms): 8 s (50 k-points) and 8 s (196 k-points) on 4 vCPUs.", "r²SCAN single point with band energies, 2 runs (10 atoms, 50 k-points): 7 s (bands at 41 k-points) and 9 s (bands at 17 k-points) on 4 vCPUs.", "r²SCAN+SOC single point with band energies (10 atoms, 50 k-points, with a search for the band edges over many further k-points): 6 s on 16 vCPUs (AMD EPYC).", "Together these used 6.1 vCPU-minutes.", "Of these, the runs added for a study of the band edges with spin–orbit coupling (methods run: r²SCAN, r²SCAN+SOC) used 3.7 vCPU-minutes.", "A calculation may also rest on runs that weren't added for it."]}}